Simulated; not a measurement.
{"formula": "OsS2", "space_group": "Pa-3", "property": "relaxed structure and ground state", "method": {"name": "PBEsol", "program": "dft", "in_general": "The crystal is relaxed with density functional theory in a plane-wave PAW code, using PBEsol, a GGA functional, with spin. DFT starts from a learned potential's guess (PET-MAD or PET-OMat) where that lies near the starting structure, and from the starting structure too where the guess goes far. A few collinear magnetic orders are tried wherever a moment survives, and the relaxation keeps the starting symmetry unless such an order lowers it. All this is at 0 K, for perfectly ordered crystals, without zero-point energy, spin–orbit coupling, a Hubbard U or long-range dispersion forces."}, "structure": {"cell": {"a": 5.601}, "sites": [["Os", "4a", 0, 0, 0], ["S", "8c", 0.3841, 0.3841, 0.3841]], "relaxed_in": "PBEsol", "starting_structure": "a measured one from the Crystallography Open Database", "before_relaxation": {"space_group": "Pa-3", "cell": {"a": 5.619}, "sites": [["Os", "4a", 0, 0, 0], ["S", "8c", 0.3862, 0.3862, 0.3862]]}}, "values": {"volume_Å3_per_atom": 14.64, "density_g_per_cm3": 9.62, "formation_energy_eV_per_atom": -0.515, "band_gap_eV": 0.0, "magnetic_order": "none"}, "measured": ["Measured at an unlisted temperature: a = 5.619 Å (Stingl et al., Zeitschrift für Kristallographie, 1992; COD 9008419). The relaxed volume is 1.0% smaller. In the measured cell, the relaxed fractional coordinates put every atom within 0.02 Å of its measured place."], "notes_on_the_results": {"notes": ["Relaxed OsS₂: space group Pa-3, 12 atoms in the primitive cell, 14.64 Å³ per atom, 9.62 g/cm³", "Neighbours: Os has 6 S at 2.34 Å [OsS₆ octahedron, angles 86 to 94°]. S has 1 S at 2.25 Å and 3 Os at 2.34 Å. The shortest Os–Os distance is 3.96 Å.", "Formation energy: −0.515 eV per atom, from hcp Os (space group P6_3/mmc) and orthorhombic S₈ (space group Fddd).", "Magnetism: no moments. No lower state came from starting with parallel spins.", "Band gap (PBEsol): none, as the valence and conduction bands overlap, by at least 0.13 eV. The density of states at the Fermi level, averaged over about 0.1 eV, is 0.03 per eV per atom."]}, "run_times": {"this_calculation": ["PBEsol single point, 5 runs (12 atoms): from 4 s (250 k-points, light settings) to 23 s (250 k-points, spin-polarised, light settings) on 4 vCPUs (Intel Xeon), summing to 49 s.", "PBEsol relaxation (12 atoms, 250 k-points, 5 steps): 21 s on 4 vCPUs (Intel Xeon).", "PBEsol single point with band energies, 2 runs (12 atoms, 250 k-points): 6 s (bands at 9 k-points) and 20 s (bands at 98 k-points) on 4 vCPUs (Intel Xeon).", "PBEsol single point with band energies (12 atoms, 250 k-points, bands at 249 k-points): 10 s on 16 vCPUs (Intel Xeon).", "Together these used 9.1 vCPU-minutes."]}}